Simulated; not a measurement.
{"material": "amorphous SiO₂/largely crystalline HfO₂ with an oxide layer of 75% Sc and 25% Gd", "family": "dipole layers between amorphous silica and largely crystalline hafnia", "design": {"dopant": "Sc", "codopant": "Gd", "share": 25}, "added_cations_1e14_per_cm2": {"Gd": 1.81, "Sc": 5.44}, "method": "Learned potentials made this structure. NEP89 quenched the two films, and PET-MAD relaxed them, and then, with every mass set to 25 u, melted the middle of the stack at 5000 K, held it at 3200 K for 4.5 ps, cooled it to 1400 K in 9 ps and then to 100 K, and relaxed it. r²SCAN in VASP at 420 eV (PAW, Γ point, dipole correction) then relaxed it for up to 12 steps, towards 0.12 eV/Å. Atoms tagged 0 stayed where the potentials put them, and those tagged 2 moved as one body. A threshold shift is the vacuum step of a blank, which is the same stack with a layer of HfO₂, less this stack's. The learned potential is poor for open 4f shells, so it melted Y in place of Gd, and only the DFT relaxation tells the two apart. There Gd is trivalent, with its 4f electrons held in the core, so their levels are left out of the gap. Our DFT code has no PAW file of Eu, Gd or Yb with 4f in the core, so VASP calculated these cells. The undoped ones are our DFT code's.", "check_against_measurements": "This method missed its check: for six elements, differences between mean shifts were 0.32 V off, where 0.25 was allowed and predicting no change gives 0.44. That supports a large change's direction, and not its size. The other quantities are unchecked. Measured with Gd alone, in other stacks: about −0.35 V from a cap of unknown dose, though +0.11 V without the gate's silicon overlayer (Caraveo-Frescas et al., Applied Physics Letters, 2012). Measured with Sc alone, in other stacks: −0.05 V for a whole film of its oxide, with fixed charge taken out (Adachi et al., ECS Transactions 11(4), 157, 2007).", "limits": "There is no silicon channel, gate metal or fixed charge, and the layer was put at the interface by hand. The potentials have no explicit long-range electrostatics. PET-MAD's energies favour large dipoles more than r²SCAN's do, so it probably exaggerates differences between layers. The slab's free faces can set its gap. The melt's height is fixed by an assumed volume for each oxide, which the added thickness mostly repeats.", "note": "This is one small glass. Its step scatters from glass to glass by 0.6 to 1.2 V, depending on the layer, so only the mean of many is a prediction. A state's shares are of its weight inside VASP's PAW spheres, and another division would give other shares.", "zero_of_the_shifts": "The blank only adds HfO₂ to HfO₂, which should shift nothing, yet its vacuum step lies 0.26 ± 0.05 V from that of the stack with no layer, for an unknown cause. So the zero of these shifts is unsure by about that much, and those from the blank were mostly more negative than the measured ones.", "threshold_shift_of_all_cells_V": {"mean": -0.302, "standard_error": 0.073, "cells": 128, "mean_from_the_stack_with_no_layer": -0.037}, "r2SCAN": {"vacuum_step_hafnia_less_silica_eV": -0.966, "slab_gap_eV": 4.23, "highest_filled_state_shares": {"O": 0.9, "Si": 0.0, "Hf": 0.06, "Sc": 0.02, "Gd": 0.02}, "lowest_empty_state_shares": {"O": 0.13, "Si": 0.01, "Hf": 0.12, "Sc": 0.69, "Gd": 0.05}, "threshold_shift_V": -0.449, "largest_force_left_eV_per_angstrom": 0.24, "dopants": {"Gd": {"effective_coordination_number": 5.1, "oxygen_bond_angstrom": 2.266, "share_of_its_oxygens_on_Si": 0.3, "share_of_its_oxygens_on_Hf": 0.6}, "Sc": {"effective_coordination_number": 4.72, "oxygen_bond_angstrom": 2.047, "share_of_its_oxygens_on_Si": 0.36, "share_of_its_oxygens_on_Hf": 0.64}}, "Si_O_Si_bridges": 43, "oxygens_on_one_Si": 10, "O_O_bonds": 0}, "structure_from_the_learned_potentials": {"cell_angstrom": [10.5, 10.5, 29.0], "elements": "O O O O O Si Si O Si Si Si O Si Si O O O Si O Si Si O O Si Si Si O O O O O Si O O O O O O O O Si O O O Si O O O O O O O O Si O O O Si Si O Si Si Si O Si O Si O O O O O Hf O O O Hf O Hf O O O O O O O Hf O O O Hf Hf O O O O Hf O O O O O O Hf Hf O Hf O Hf O O Hf O O Hf Hf O O Hf O Hf O Hf O Hf O Hf O O Hf O Hf O O Hf O O O O O O O Hf Hf O Sc O O O O O O Gd Sc O O O O O Sc Sc Gd Sc Sc", "tags": "10101100000011110010110100110001001100111010000101011100101101001011011021122222121211221221222121211111111222211122211221121112221212122121121111111111111111111111", "positions_angstrom": [[10.203, 7.682, 11.011], [6.463, 9.793, 5.435], [8.486, 6.683, 12.453], [7.145, 3.904, 5.816], [0.592, 5.682, 12.491], [9.367, 0.751, 9.188], [5.062, 9.721, 6.273], [4.737, 3.018, 6.359], [2.286, 0.317, 6.352], [1.471, 7.931, 7.621], [6.609, 5.971, 8.708], [3.157, 4.156, 8.089], [2.208, 5.494, 12.198], [10.082, 6.931, 12.424], [1.401, 8.206, 9.203], [2.724, 4.194, 13.006], [5.326, 6.929, 8.333], [5.747, 4.28, 6.55], [8.675, 4.26, 13.392], [3.699, 2.698, 7.548], [0.579, 8.868, 10.402], [2.354, 5.388, 10.537], [3.79, 0.089, 5.716], [9.149, 3.324, 12.124], [8.681, 3.822, 6.383], [6.807, 9.943, 8.702], [10.019, 10.001, 9.961], [4.218, 9.184, 12.079], [4.597, 8.189, 6.163], [6.177, 4.528, 8.101], [0.676, 4.201, 8.727], [3.878, 1.962, 10.267], [8.748, 3.639, 8.003], [8.982, 10.395, 5.496], [1.86, 5.643, 15.868], [6.848, 6.042, 10.312], [1.889, 9.407, 7.064], [8.011, 6.479, 7.987], [9.928, 2.097, 9.831], [7.736, 0.692, 9.191], [2.163, 4.225, 9.413], [4.516, 2.015, 8.767], [9.311, 4.287, 10.734], [9.978, 0.842, 7.712], [9.97, 1.032, 6.096], [5.452, 10.163, 7.812], [8.366, 7.775, 5.673], [2.489, 2.863, 10.263], [2.732, 6.909, 7.369], [3.279, 0.483, 10.56], [0.962, 0.732, 5.488], [3.928, 7.649, 17.996], [4.859, 2.382, 11.432], [2.932, 10.166, 11.913], [9.45, 2.54, 5.736], [2.49, 1.681, 7.226], [6.155, 7.751, 12.281], [7.912, 9.303, 6.014], [5.825, 9.255, 11.683], [6.279, 9.25, 10.1], [9.066, 6.73, 6.727], [7.006, 6.411, 11.88], [4.341, 6.862, 7.024], [4.889, 5.607, 6.119], [7.19, 4.502, 14.042], [9.337, 5.275, 6.046], [9.753, 3.618, 9.307], [6.481, 10.392, 12.572], [0.046, 7.358, 7.058], [0.004, 7.954, 13.643], [1.538, 9.408, 11.587], [7.828, 9.237, 7.647], [9.55, 9.338, 22.025], [6.436, 0.425, 17.894], [2.689, 0.571, 13.249], [0.163, 0.588, 21.746], [6.882, 7.587, 23.116], [5.73, 2.338, 23.556], [4.291, 2.336, 22.036], [2.922, 9.329, 23.498], [6.448, 3.108, 14.274], [0.478, 5.838, 23.561], [0.001, 2.568, 12.573], [5.731, 5.841, 23.556], [3.065, 8.646, 15.213], [9.584, 4.041, 17.919], [6.882, 4.088, 23.121], [2.921, 5.832, 23.509], [1.551, 5.678, 19.318], [0.164, 4.086, 21.749], [9.547, 2.338, 22.028], [2.494, 7.494, 19.406], [2.885, 0.586, 21.55], [5.411, 4.086, 21.74], [2.922, 2.328, 23.514], [6.872, 2.69, 18.886], [9.549, 5.838, 22.024], [4.104, 2.17, 19.734], [0.478, 2.335, 23.565], [9.316, 0.634, 17.912], [1.904, 2.471, 15.113], [1.467, 9.311, 19.607], [4.24, 2.202, 16.167], [5.151, 2.048, 17.95], [3.046, 3.975, 16.004], [6.759, 9.185, 19.679], [0.05, 9.42, 18.073], [5.412, 7.584, 21.73], [4.293, 5.834, 22.035], [2.888, 7.574, 21.55], [8.169, 2.341, 23.493], [7.965, 7.529, 19.436], [8.943, 8.047, 17.803], [4.253, 4.074, 17.919], [1.63, 7.583, 23.135], [1.629, 4.083, 23.141], [8.138, 4.088, 21.536], [1.554, 2.313, 19.745], [5.087, 6.004, 17.835], [8.138, 0.592, 21.536], [6.879, 0.588, 23.119], [9.22, 5.933, 19.934], [2.614, 0.523, 19.447], [8.169, 9.338, 23.486], [2.751, 4.027, 19.423], [9.244, 2.303, 19.91], [8.115, 7.184, 16.089], [2.886, 4.075, 21.557], [0.479, 9.335, 23.563], [4.295, 9.334, 22.027], [1.385, 0.606, 17.731], [1.631, 0.584, 23.137], [4.031, 9.358, 19.935], [0.166, 7.588, 21.741], [8.226, 4.145, 19.372], [5.731, 9.338, 23.549], [8.17, 5.842, 23.488], [9.297, 9.391, 19.868], [8.14, 7.586, 21.534], [1.739, 3.687, 17.585], [4.062, 5.829, 19.817], [5.409, 0.588, 21.734], [7.957, 0.6, 19.345], [5.3, 9.248, 18.319], [7.971, 2.278, 11.845], [0.515, 5.518, 17.445], [0.315, 9.545, 15.834], [6.36, 7.686, 17.33], [1.196, 7.679, 17.678], [6.897, 5.71, 18.848], [4.502, 5.65, 15.894], [2.985, 6.744, 12.826], [2.686, 0.44, 15.772], [6.298, 1.895, 12.666], [3.918, 0.248, 17.806], [6.307, 5.323, 12.863], [7.265, 5.569, 15.275], [8.038, 8.748, 14.945], [9.941, 6.5, 16.003], [9.601, 9.569, 14.321], [1.824, 2.475, 13.132], [4.412, 7.227, 14.211], [1.284, 7.593, 15.501], [0.148, 2.279, 18.291]]}, "structure_after_r2SCAN": {"cell_angstrom": [10.5, 10.5, 29.0], "elements": "O O O O O Si Si O Si Si Si O Si Si O O O Si O Si Si O O Si Si Si O O O O O Si O O O O O O O O Si O O O Si O O O O O O O O Si O O O Si Si O Si Si Si O Si O Si O O O O O Hf O O O Hf O Hf O O O O O O O Hf O O O Hf Hf O O O O Hf O O O O O O Hf Hf O Hf O Hf O O Hf O O Hf Hf O O Hf O Hf O Hf O Hf O Hf O O Hf O Hf O O Hf O O O O O O O Hf Hf O Sc O O O O O O Gd Sc O O O O O Sc Sc Gd Sc Sc", "tags": "10101100000011110010110100110001001100111010000101011100101101001011011021122222121211221221222121211111111222211122211221121112221212122121121111111111111111111111", "positions_angstrom": [[10.038, 7.522, 10.773], [6.463, 9.793, 5.435], [8.422, 6.561, 12.441], [7.145, 3.904, 5.816], [0.523, 5.609, 12.368], [9.338, 0.74, 9.171], [5.062, 9.721, 6.273], [4.737, 3.018, 6.359], [2.286, 0.317, 6.352], [1.471, 7.931, 7.621], [6.609, 5.971, 8.708], [3.157, 4.156, 8.089], [2.161, 5.506, 12.187], [9.997, 6.846, 12.242], [1.387, 8.172, 9.186], [2.686, 4.21, 13.03], [5.326, 6.929, 8.333], [5.747, 4.28, 6.55], [8.64, 4.113, 13.336], [3.699, 2.698, 7.548], [0.447, 8.763, 10.32], [2.39, 5.345, 10.541], [3.79, 0.089, 5.716], [9.03, 3.199, 12.036], [8.681, 3.822, 6.383], [6.807, 9.943, 8.702], [9.918, 9.947, 9.939], [4.162, 9.105, 11.83], [4.597, 8.189, 6.163], [6.177, 4.528, 8.101], [0.676, 4.201, 8.727], [3.777, 1.834, 10.201], [8.748, 3.639, 8.003], [8.982, 10.395, 5.496], [1.817, 5.666, 15.421], [6.839, 5.968, 10.289], [1.889, 9.407, 7.064], [8.011, 6.479, 7.987], [9.936, 2.075, 9.804], [7.706, 0.721, 9.159], [2.161, 4.213, 9.403], [4.516, 2.015, 8.767], [9.235, 4.234, 10.703], [9.978, 0.842, 7.712], [9.97, 1.032, 6.096], [5.452, 10.163, 7.812], [8.366, 7.775, 5.673], [2.429, 2.817, 10.254], [2.732, 6.909, 7.369], [3.119, 0.356, 10.283], [0.962, 0.732, 5.488], [3.852, 7.539, 17.402], [4.651, 2.15, 11.476], [2.845, 10.043, 11.662], [9.45, 2.54, 5.736], [2.49, 1.681, 7.226], [6.085, 7.639, 12.201], [7.912, 9.303, 6.014], [5.788, 9.156, 11.596], [6.334, 9.174, 10.058], [9.066, 6.73, 6.727], [6.95, 6.287, 11.852], [4.341, 6.862, 7.024], [4.889, 5.607, 6.119], [7.156, 4.357, 13.987], [9.337, 5.275, 6.046], [9.749, 3.6, 9.291], [6.401, 10.276, 12.528], [0.046, 7.358, 7.058], [-0.041, 8.025, 13.261], [1.437, 9.277, 11.48], [7.828, 9.237, 7.647], [9.47, 9.265, 21.372], [6.333, 0.387, 17.29], [2.608, 0.536, 12.917], [0.083, 0.515, 21.092], [6.801, 7.515, 22.463], [5.65, 2.265, 22.902], [4.211, 2.263, 21.383], [2.842, 9.257, 22.845], [6.46, 2.946, 14.268], [0.398, 5.766, 22.908], [-0.156, 2.341, 12.403], [5.651, 5.768, 22.902], [3.025, 8.708, 14.9], [9.473, 3.983, 17.294], [6.802, 4.016, 22.468], [2.841, 5.76, 22.856], [1.509, 5.629, 18.733], [0.083, 4.013, 21.096], [9.467, 2.265, 21.375], [2.42, 7.447, 18.793], [2.805, 0.514, 20.897], [5.33, 4.013, 21.086], [2.842, 2.256, 22.861], [6.774, 2.682, 18.21], [9.469, 5.765, 21.371], [4.04, 2.116, 19.103], [0.398, 2.262, 22.912], [9.21, 0.57, 17.289], [1.659, 2.424, 14.658], [1.402, 9.267, 19.03], [4.091, 2.176, 15.531], [5.059, 2.024, 17.29], [2.904, 3.959, 15.35], [6.665, 9.059, 18.965], [-0.021, 9.38, 17.521], [5.332, 7.511, 21.077], [4.213, 5.761, 21.382], [2.808, 7.501, 20.896], [8.089, 2.269, 22.84], [7.925, 7.467, 18.856], [8.817, 8.035, 17.191], [4.175, 4.014, 17.308], [1.55, 7.51, 22.482], [1.548, 4.01, 22.488], [8.058, 4.015, 20.883], [1.485, 2.269, 19.152], [5.038, 5.916, 17.232], [8.058, 0.519, 20.883], [6.799, 0.516, 22.466], [9.168, 5.857, 19.284], [2.545, 0.48, 18.85], [8.089, 9.266, 22.833], [2.682, 3.967, 18.788], [9.128, 2.25, 19.269], [8.074, 7.218, 15.516], [2.806, 4.003, 20.904], [0.399, 9.263, 22.909], [4.215, 9.262, 21.374], [1.269, 0.561, 17.226], [1.55, 0.511, 22.484], [3.958, 9.28, 19.29], [0.086, 7.516, 21.088], [8.126, 4.087, 18.723], [5.65, 9.265, 22.896], [8.09, 5.769, 22.835], [9.209, 9.33, 19.251], [8.06, 7.513, 20.88], [1.638, 3.647, 17.004], [4.018, 5.742, 19.202], [5.328, 0.515, 21.081], [7.86, 0.55, 18.687], [5.195, 9.187, 17.646], [7.787, 2.232, 11.74], [0.407, 5.482, 16.901], [0.289, 9.559, 15.364], [6.125, 7.692, 16.444], [1.064, 7.637, 17.151], [6.842, 5.761, 18.228], [4.432, 5.528, 15.322], [2.823, 6.807, 12.807], [2.526, 0.416, 15.302], [6.174, 1.768, 12.663], [3.84, 0.229, 17.215], [6.277, 5.142, 12.767], [7.201, 5.433, 15.185], [8.028, 8.797, 14.383], [9.874, 6.491, 15.412], [9.578, 9.709, 13.869], [1.742, 2.424, 12.727], [4.456, 7.331, 14.071], [1.238, 7.578, 14.971], [0.076, 2.252, 17.674]]}, "run_times": ["melt and quench of 2 cells with the learned potential PET-MAD, 64 runs (164 atoms): 2,049 to 6,253 s each on 4 vCPUs (AMD EPYC, Intel Xeon).", "r²SCAN relaxation in VASP, 128 runs (164 atoms): 1,185 to 4,456 s each on 16 vCPUs (AMD EPYC, Intel Xeon).", "HSE06 single point in VASP, 4 runs (164 atoms): 1,251 to 1,996 s each on 16 vCPUs (AMD EPYC, Intel Xeon)."]}